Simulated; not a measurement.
{"formula": "Ba3SrIr2O9", "space_group": "C2/c", "property": "effective masses", "method": {"name": "r²SCAN without spin–orbit coupling or phonons, as the bare bands' conductivity masses, averaged over each edge's carriers at 300 K", "program": "The DFT code and BoltzTraP2 26.3.1", "known_error": "Our tests don't cover masses that fail their checks, or that are from a gap under 0.1 eV."}, "notes": ["Carrier masses, by BoltzTraP2 on the DFT code's bands in r²SCAN without spin–orbit coupling, whose gap is 0.05 eV. They are averaged over the carriers in all of a band edge's valleys at 300 K, with one relaxation time. The figures in these notes are only a guide, and aren't given as values.", "The remaining notes are on the crystal's structure and ground state.", "The magnetic orders were compared without spin–orbit coupling, which is strong on Ir, and can change which is lowest.", "r²SCAN can choose the wrong magnetic order, or give one to a crystal that really has none."], "caution": "Some of these results are doubtful; see the notes after them.", "structure": {"cell": {"a": 6.029, "b": 10.322, "c": 14.891, "beta": 92.95}, "sites": [["Ba", "4e", 0, 0.0098, 0.25], ["Ba", "8f", 0.0076, 0.3331, 0.5899], ["Sr", "4a", 0, 0, 0], ["Ir", "8f", 0.0229, 0.336, 0.1663], ["O", "4e", 0, 0.4912, 0.25], ["O", "8f", 0.0444, 0.1817, 0.095], ["O", "8f", 0.1784, 0.4083, 0.4239], ["O", "8f", 0.2311, 0.0904, 0.8933], ["O", "8f", 0.2287, 0.2613, 0.2649]], "relaxed_in": "r²SCAN", "starting_structure": "a calculated one from the Materials Project"}, "values": {"electron_mass_mₑ": null, "hole_mass_mₑ": null}, "ground_state": {"method": "r²SCAN", "program": "dft", "energy_above_hull_meV_per_atom": 13, "magnetic_order": "antiferromagnetic"}, "notes_on_the_results": {"notes": ["Electrons: 1.70 mₑ at 15° from [10−1], 2.55 at 31° from [101] and 24.0 along b, with a harmonic mean of 2.93. Their density-of-states mass, with all bands and valleys, is 3.57 mₑ. At the edge's own wavevector, the next band of its spin lies 0.14 eV higher. Among the states within 0.1 eV of the edge, that vertical distance falls to zero.", "Holes: 2.09 mₑ normal to the ab plane, 8.30 along a and 28.8 along b, with a harmonic mean of 4.73. Their density-of-states mass, with all bands and valleys, is 4.40 mₑ. At the edge's own wavevector, the next band of its spin lies 0.16 eV lower. Among the states within 0.1 eV of the edge, that vertical distance falls to zero.", "The magnetic cell is twice as large as the crystal's primitive cell. That folds the bands, so the next band can be the same one, brought from another wavevector.", "With a gap under 0.1 eV the masses are unsure, since a slight error in the levels could close it, or change a light mass greatly.", "The remaining notes are on the crystal's structure and ground state.", "Without a U, the gap in r²SCAN of a compound with moments on an open d shell can be several times too narrow.", "By the formula's charges, its Ir has four 5d electrons, and in an octahedron spin–orbit coupling usually leaves such an ion with no moment (J = 0). So the real crystal may well have no moments on Ir, and no order of them. In our tests K₂OsBr₆ and Ba₂YIrO₆ kept their moments even with the coupling, though both are really non-magnetic (Warzanowski et al., doi:10.1103/PhysRevB.108.125120, 2023; and Hammerath et al., arXiv:1707.06027, 2017)."]}, "run_times": {"this_property": ["r²SCAN single point with band energies, 7 runs (60 atoms, 96 k-points, spin-polarised): from 2.0 min (bands at 22 k-points) to 7.4 min (bands at 257 k-points) on 16 vCPUs (AMD EPYC), summing to 38 min.", "BoltzTraP2, band interpolation and Boltzmann transport (60 atoms, 28 bands, 405 irreducible k-points): 5 s on 4 vCPUs (AMD EPYC).", "Together these used 10 vCPU-hours."]}}